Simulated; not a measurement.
{"formula": "Nb9O21(PO4)", "space_group": "C2", "property": "orbital make-up of the electronic states", "method": {"name": "r²SCAN, with Löwdin's projections of the states", "program": "our DFT code", "known_error": "In our tests on 61 crystals, our DFT code and VASP agreed within 0.05 eV on a centre and 1 point on a share nine times in ten, but another choice of orbitals often changes a share by 10 to 60% of itself, and typically moves a centre by 0.1 eV, or by 0.3 for an early metal's d and 0.7 for a metal's p."}, "notes": ["Our DFT code projects the states on free atoms' orbitals, made orthogonal by Löwdin's method, and our own script averages over energy, so counts and shares are approximate.", "A shell's centre is the mean energy of the middle 80% of its filled states, over all its element's atoms, and its marks are the means around their 10% and 90% points. Its count includes its share of the bonds, so a formally empty shell has one too.", "What a shell has below the lowest energy that is counted, as in the 2s bands of N, O and F, is left out, so its count can be short.", "Energies are from the valence-band top, and states are counted down to −12 eV. A shell may have gaps between its marks, so its centre is a mean and needn't be a level. Weight in a distant band can pull a mark far out, and the centre too.", "The shares of the highest filled and the lowest empty state are means over any states that are degenerate with them. Those within 0.3 eV can differ, since a flatter band nearby can outweigh that state.", "The rest of the states lies in shells that aren't named, such as most elements' outer s, or in no orbital, as between the atoms. Most metals' empty p shells aren't projected on, so their neighbours' counts and shares take in part of that weight.", "The remaining notes are on the crystal's structure and ground state.", "The gap in r²SCAN is typically 20 to 30% too narrow, by our tests."], "structure": {"cell": {"a": 22.137, "b": 3.833, "c": 15.653, "beta": 135}, "sites": [["Nb", "2a", 0, 0, 0], ["Nb", "4c", 0.1091, 0.9504, 0.891], ["Nb", "4c", 0.1134, 0.9526, 0.4427], ["Nb", "4c", 0.1707, 0.4612, 0.7841], ["Nb", "4c", 0.2182, 0.9632, 0.3273], ["P", "2b", 0, 0.207, 0.5], ["O", "2a", 0, 0.4699, 0], ["O", "4c", 0.0108, 0.9468, 0.2911], ["O", "4c", 0.0505, 0.4257, 0.6156], ["O", "4c", 0.0529, 0.9592, 0.9369], ["O", "4c", 0.065, 0.9882, 0.5145], ["O", "4c", 0.1126, 0.4483, 0.8609], ["O", "4c", 0.116, 0.9632, 0.1689], ["O", "4c", 0.1447, 0.4664, 0.4894], ["O", "4c", 0.1554, 0.9476, 0.8001], ["O", "4c", 0.1755, 0.9743, 0.3957], ["O", "4c", 0.2196, 0.4667, 0.7304], ["O", "4c", 0.2201, 0.9391, 0.0447], ["O", "4c", 0.2482, 0.9657, 0.6356]], "relaxed_in": "r²SCAN", "starting_structure": "a calculated one from the Materials Project"}, "values": {"filled_shells": {"Nb 4d": {"electrons_per_atom": 2.5, "centre_eV": -3.73, "lower_mark_eV": -5.4, "upper_mark_eV": -1.9}, "P 3p": {"electrons_per_atom": 1.0, "centre_eV": -5.31, "lower_mark_eV": -6.1, "upper_mark_eV": -2.4}, "O 2p": {"electrons_per_atom": 4.8, "centre_eV": -2.49, "lower_mark_eV": -5.0, "upper_mark_eV": -0.7}}, "shares_within_0.3_eV_of_the_valence_band_top_percent": {"O 2p": 98, "Nb 4d": 1, "the rest": 1}, "shares_within_0.3_eV_of_the_conduction_band_bottom_percent": {"Nb 4d": 91, "O 2p": 8, "the rest": 1}, "shares_of_the_highest_filled_state_percent": {"O 2p": 99, "the rest": 1}, "shares_of_the_lowest_empty_state_percent": {"Nb 4d": 91, "O 2p": 7, "the rest": 1}}, "ground_state": {"method": "r²SCAN", "program": "our DFT code", "energy_above_hull_meV_per_atom": 0, "magnetic_order": "none"}, "run_times": {"this_property": ["Our DFT code, r²SCAN single point with density of states (35 atoms, 7×7×7 k-mesh, 15×15×15 k-mesh for the density of states): 18 min on 16 vCPUs (AMD EPYC)."]}}